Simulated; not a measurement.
{"formula": "CaV3O7", "space_group": "Pnma", "property": "lattice thermal conductivity", "of": {"temperature_K": 300}, "method": {"name": "the phonons' Boltzmann equation with three-phonon, four-phonon and isotope scattering but none by spins, and wave-like tunnelling between branches, on forces from r²SCAN+U", "program": "The DFT code, phono3py 4.13 and FourPhonon 1.3, with our own scripts for the force constants", "known_error": "Our test against measurement left out runs that failed such a check."}, "notes": ["The forces are those of the antiferromagnetic state that was calculated, at 0 K. Heat that the spins carry is left out, and so is their scattering of phonons. That scattering would lower the lattice's part, above all where the spins are disordered. In our test at 300 K, MnF₂, MnO and MnTe, and NiO and Fe₂O₃ with a U, came out at 0.7 to 1.4 times their measured conductivities, but Cr₂O₃ at 3.4 times.", "An element's sites are numbered in the order in which the structure lists them.", "Wavevectors q are in the reciprocal axes of the conventional cell.", "The remaining notes are on the crystal's structure and ground state.", "r²SCAN+U can choose the wrong magnetic order, or give one to a crystal that really has none.", "A U can give moments to a compound with one d electron that really has none, as it does the metal SrVO₃, and VO₂, whose ions really pair."], "caution": "Some of these results are doubtful; see the notes after them.", "values": {"conductivity_W_per_m_K": null}, "structure": {"cell": {"a": 10.517, "b": 10.344, "c": 5.275}, "sites": [["Ca", "4c", 0.0818, 0.25, 0.1933], ["V", "4c", 0.2893, 0.25, 0.7026], ["V", "8d", 0.1865, 0.5214, 0.7113], ["O", "4c", 0.4433, 0.25, 0.6872], ["O", "8d", 0.0401, 0.5683, 0.7298], ["O", "8d", 0.22, 0.1198, 0.4698], ["O", "8d", 0.226, 0.12, 0.9454]], "relaxed_in": "r²SCAN+U (U = 1 eV on V)", "starting_structure": "a measured one from the Crystallography Open Database"}, "ground_state": {"method": "r²SCAN+U", "program": "dft", "energy_above_hull_meV_per_atom": 1, "magnetic_order": "antiferromagnetic", "kind_of_order_is_decided_in_this_method": false}, "notes_on_the_results": {"notes": ["The conductivity isn't settled, since the mesh of phonons is too coarse for it.", "The solution itself came to 4.53 W/(m K), as a mean over directions. That and the figures below may be far off, and count as no values. The force constants were fitted to the forces in 36 randomly displaced supercells, with Born charges found by perturbation theory with PBEsol+U, on the crystal as relaxed in that, with a U of 2.4 eV on V.", "By direction, the solution came to 2.32 W/(m K) along a, 5.42 along b and 5.86 along c.", "The heat capacity is 2.32 MJ/(m³ K). In displacements as large as classical thermal motion's, the cubic forces are 16% of the harmonic ones. The strongest bonds set that figure, which says little of a loosely held atom. Over all the modes, most of which carry little heat, the phonons' widths are on average 1.5% of their frequencies. Four-phonon collisions make 13% of the scattering of those that carry the heat.", "Half of the heat is carried by phonons below 76 cm⁻¹, and nine tenths below 415, in a spectrum that reaches 1066 and whose widest gap runs from 710 to 946. Half is carried by free paths of over 22 nm, in modes that hold 1.1% of the heat capacity. Half is carried by phonons that are faster than 2.9 km/s, and half by those that live longer than 6.8 ps. These medians follow whichever modes still carry the heat, so more scattering can raise them. Those figures are of the mean over directions. In the worst one, half of the heat is carried by modes that hold 0.33% of the heat capacity, and the carriers' velocities have a median component that way of 2.1 km/s, and their lifetimes a median of 9.7 ps. In the best, those are 0.88%, 2.1 km/s and 6.7 ps.", "By frequency, in steps of 100 cm⁻¹ from zero, the shares of the heat are 68, 13, 4, 4, 5 and 3%, with 3% above 600. By branch, counted from the lowest at each wavevector, the first 6 carry 17, 19, 14, 2, 4 and 2%, and the other 126 together 42%.", "These are the 8 modes with the largest shares of the heat on this mesh of 63 wavevectors, each with its number of equivalent wavevectors, its frequency, speed and lifetime, and their joint share: branch 3 at q = (0, 0, 1/7), ×2, 63 cm⁻¹, 6.2 km/s, 17 ps, 5.8%; branch 2 at q = (0, 1/3, 1/7), ×4, 62 cm⁻¹, 4.4 km/s, 16 ps, 5.4%; branch 1 at q = (0, 1/3, 0), ×2, 34 cm⁻¹, 3.2 km/s, 34 ps, 4.2%; branch 2 at q = (0, 0, 1/7), ×2, 29 cm⁻¹, 3.0 km/s, 46 ps, 3.7%; branch 9 at q = (1/3, 1/3, 0), ×4, 97 cm⁻¹, 5.4 km/s, 6.5 ps, 3.6%; branch 7 at q = (0, 1/3, 0), ×2, 87 cm⁻¹, 4.9 km/s, 12 ps, 3.4%; branch 1 at q = (1/3, 0, 1/7), ×4, 41 cm⁻¹, 3.0 km/s, 18 ps, 2.9%; branch 1 at q = (1/3, 1/3, 1/7), ×8, 47 cm⁻¹, 2.8 km/s, 11 ps, 2.8%. The modes nearest Γ also stand for the longer waves that the mesh misses, so their shares, and those of the lowest frequencies, depend on the mesh.", "It would be 15% higher without four-phonon scattering, 2% higher with one isotope of each element, and the same by relaxation times, which treat every collision as resisting the flow. Tunnelling between modes gives 10% of it, or 0.47 W/(m K), which is left out of the shares of the heat above. Our own correction for the longest sound waves, which phono3py's mesh samples poorly, gives 17% of the conductivity. In grains of 100 nm, whose walls scatter every phonon, it is 3.49 W/(m K), or 77% as much. Of the heat in those grains, tunnelling aside, half is carried below 88 cm⁻¹ and nine tenths below 461, and the lowest three branches carry 40%. With the bulk crystal's tunnelling, the conductivity within such a grain is 1.84 W/(m K) along a, 4.15 along b and 4.47 along c. Tunnelling isn't calculated again for the mean values without four-phonon scattering, with one isotope of each element and in grains, but is held at 0.47 W/(m K).", "By the fitted force constants, the lowest optical mode at Γ is 60 cm⁻¹, moving the atoms mostly along c, with 56% of its kinetic energy on V (37% on V2 and 19% on V1), 34% on O (12% on O4 and 12% on O3) and 10% on Ca; and the lowest mode of the waves that double the cell, at q = (1/2, 0, 0), is 35 cm⁻¹, moving the atoms mostly along c, with 51% of its kinetic energy on V (34% on V2 and 18% on V1), 37% on O (11% on O2 and 11% on O3) and 11% on Ca. Under 40 cm⁻¹ the fit can be off by tens of cm⁻¹, and can hide a weak instability.", "A separate calculation of its harmonic spectrum, by frozen waves, found no imaginary mode at its own wavevectors.", "The remaining notes are on the crystal's structure and ground state.", "The magnetic order is undecided, since the lowest states are too close to rank with confidence."]}, "run_times": {"this_property": ["Drawing of randomly displaced supercells: 3 s on 4 vCPUs (AMD EPYC).", "r²SCAN+U single point, 40 runs (spin-polarised): from 37 s (132 atoms, 2 k-points) to 8.0 min (176 atoms, 4 k-points) on 16 vCPUs, summing to 77 min.", "PBEsol+U single point, 3 runs (44 atoms, spin-polarised): from 15 s (24 k-points) to 30 s (72 k-points) on 16 vCPUs (AMD EPYC), summing to 63 s.", "PBEsol+U search for the lowest filling of the orbitals (44 atoms, 4 k-points, spin-polarised, light settings): 23 s on 4 vCPUs (AMD EPYC).", "PBEsol+U relaxation (44 atoms, 24 k-points, spin-polarised, 7 steps): 39 s on 16 vCPUs (AMD EPYC).", "PBEsol+U single point with band energies, 2 runs (44 atoms, 72 k-points, spin-polarised): 53 s (bands at 36 k-points) and 81 s (bands at 69 k-points) on 16 vCPUs (AMD EPYC).", "PBEsol+U DFPT permittivity and Born charges with their ground state (44 atoms, 45 k-points, 96-point k-mesh for the field's response in a reduced basis, spin-polarised): 10 min on 32 vCPUs (AMD EPYC).", "phono3py and FourPhonon, phonon Boltzmann transport with three-phonon scattering and randomly sampled four-phonon processes, after a fit of force constants to given forces (44 atoms, 63 three-phonon q-points): 6.2 min on 16 vCPUs (AMD EPYC).", "Together these used 29 vCPU-hours."]}}